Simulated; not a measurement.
{"formula": "KNbO(P2O7)", "space_group": "P2_1/c", "property": "band gap under pressure", "method": {"name": "r²SCAN, from cells of slightly less and more volume with the shape and atoms relaxed, at 0 K", "program": "dft", "known_error": "In our tests of r²SCAN on nine mostly stiff crystals without moments, the gap's dE/d ln V was on average 1.0 eV from the measured one and its dE/dP 7 meV per GPa, though a soft crystal's error per GPa can be many times that."}, "notes": ["The remaining notes are on the crystal's structure and ground state.", "A real form can lie above another if it is made at high pressure or temperature. DFT can also misrank two forms, as r²SCAN puts rutile above anatase, and hcp Co above bcc.", "In a wide-gap oxide of Ti, V, Nb, Ta, Mo or W, the gap in r²SCAN is typically 0 to 15% below the measured edge of absorption, by our tests."], "caution": "The crystal's structure or ground state is in some doubt; see the notes after the results.", "values": {"gap_slope_with_pressure_meV_per_GPa": 49.2, "gap_slope_with_log_volume_eV": -1.51, "least_direct_gap_slope_with_log_volume_eV": -1.84, "hydrostatic_bulk_modulus_GPa": 30.7}, "structure": {"cell": {"a": 5.174, "b": 11.831, "c": 12.78, "beta": 113.04}, "sites": [["K", "4e", 0.1742, 0.1351, 0.4447], ["Nb", "4e", 0.4124, 0.1229, 0.1701], ["P", "4e", 0.1086, 0.6898, 0.8506], ["P", "4e", 0.1131, 0.0626, 0.8637], ["O", "4e", 0.0611, 0.1724, 0.7848], ["O", "4e", 0.0636, 0.2186, 0.1203], ["O", "4e", 0.1344, 0.5835, 0.9145], ["O", "4e", 0.177, 0.517, 0.6543], ["O", "4e", 0.2622, 0.5239, 0.3179], ["O", "4e", 0.2805, 0.1046, 0.9806], ["O", "4e", 0.3903, 0.7411, 0.8622], ["O", "4e", 0.4833, 0.6443, 0.186]], "relaxed_in": "r²SCAN", "starting_structure": "a measured one from the Crystallography Open Database"}, "ground_state": {"method": "r²SCAN", "program": "dft", "energy_above_hull_meV_per_atom": 8, "band_gap_eV": 3.96, "magnetic_order": "none"}, "notes_on_the_results": {"notes": ["With 2% less and more volume (steps of 0.02 in ln V), and the shape and atoms relaxed, the pressure changes by +0.64 and −0.59 GPa, which is a bulk modulus of 30.7 GPa. Each 1% of volume changes a by 0.20%, b by 0.17% and c by 0.42%, and the angles too.", "The r²SCAN gap changes by +31 meV when squeezed and by −30 meV when stretched, so dE/d ln V is −1.51 eV and dE/dP is 49.2 meV per GPa.", "The least direct gap changes by +34 meV when squeezed and by −40 meV when stretched, so its dE/d ln V is −1.84 eV and its dE/dP is 60.0 meV per GPa.", "The remaining notes are on the crystal's structure and ground state.", "The crystal lies 8 meV per atom above another structure of this formula, one from OQMD in space group C2/m."]}, "run_times": {"this_property": ["r²SCAN relaxation in a fixed cell, 9 runs (48 atoms, 72 k-points): from 88 s (6 steps) to 4.3 min (9 steps) on 16 vCPUs (Intel Xeon), summing to 21 min.", "r²SCAN single point with band energies, 3 runs (48 atoms, 12 k-points): from 21 s (bands at 18 k-points) to 65 s (bands at 36 k-points) on 16 vCPUs (Intel Xeon), summing to 2.0 min.", "Together these used 6.1 vCPU-hours."]}}